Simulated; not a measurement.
{"formula": "Mg6In5Ge", "space_group": "P2/m", "property": "optical response and colour of a metal", "method": {"name": "r²SCAN", "program": "dft", "known_error": "In our tests on 21 metals, its reflectance near 633 nm missed the measured one by 4 percentage points in the median, but by 19 to 28 in copper, TiN and AuAl₂, and in an earlier test by 38 in VN."}, "notes": ["The spectrum is that of independent particles, without local fields or spin–orbit coupling. The free electrons' damping isn't calculated, but taken as 0.1 eV. The transitions between bands are smeared by 0.1 eV, and their lifetimes, which would smooth peaks and dips, are left out.", "A reflectance is a flat surface's at normal incidence, and the colour is that of its mirror reflection in daylight. They and ε are means over polarisations. The film is free-standing and has that mean ε, and the sunlight is AM1.5G. The sphere is far smaller than the wavelength, and a value for a range is a mean over photon energy. The dip is the lowest clear local minimum from 390 to 750 nm, and its place is only rough.", "The lowest plasmon is taken as the first energy at which ε₁ rises through zero with an ε₂ under 2, or under 5 if that zero is sharp. The strongest peak of energy loss can lie far higher. Over 8 eV ε₁ often grazes zero, so the plasmon can be many eV wide, and another zero could have counted. Its energy hasn't been tested against measurement."], "structure": {"cell": {"a": 5.329, "b": 6.484, "c": 7.675, "beta": 93.27}, "sites": [["Mg", "2i", 0, 0.2576, 0], ["Mg", "4o", 0.3418, 0.2548, 0.675], ["In", "1d", 0.5, 0, 0], ["In", "2m", 0.1633, 0, 0.3344], ["In", "2n", 0.1635, 0.5, 0.3349], ["Ge", "1e", 0.5, 0.5, 0]], "relaxed_in": "r²SCAN", "starting_structure": "a calculated one from the Alexandria database"}, "values": {"unscreened_plasma_energy_of_free_electrons_eV": 7.67, "least_unscreened_plasma_energy_over_polarisations_eV": 7.24, "polarisation_of_plasmon_and_onset": "in the direction in which the crystal conducts best", "lowest_plasmon_eV": 11.96, "interband_onset_eV": null, "reflectance_percent": {"450 nm": 79, "550 nm": 78, "633 nm": 69, "650 nm": 69}, "permittivity_at_633_nm": {"ε1": -16, "ε2": 22}, "dip_in_reflectance": {"wavelength_nm": 650, "reflectance_percent": 69}, "interband_ε2": {"0.5 eV": 105, "0.75 eV": 39, "1 eV": 33, "1.25 eV": 25, "1.5 eV": 15, "2 eV": 22, "3 eV": 10, "5 eV": 1.6}, "plasmonic_quality_−ε1/ε2_at_633_nm": 0.71, "colour_CIELAB": {"L*": 90, "a*": -4, "b*": -2, "C*": 4}, "sunlight_absorbed_by_an_opaque_piece_percent": 17, "daylight_through_a_10_nm_film_percent": 15, "width_of_hyperbolic_range_eV": 0.0, "absorption_of_a_small_sphere_in_water_um2_per_um3": {"400 to 700 nm": 7.8, "700 to 1350 nm": 2.4}, "mean_interband_ε2_from_800_to_2500_nm": 36}, "ground_state": {"method": "r²SCAN", "program": "dft", "energy_above_hull_meV_per_atom": 72, "magnetic_order": "none"}, "notes_on_the_results": {"notes": ["The free electrons' plasma energy is 7.67 eV (8.2 at 42° from a, 7.6 along b and 7.2 at 46° from c). The plasmon is given for light polarised in the direction in which the crystal conducts best. With the transitions between bands, the lowest plasmon lies at 11.96 eV, where that polarisation's ε₁ rises through zero and ε₂, with the free electrons' part, is 0.09.", "Up to 8 eV, the mean ε₂ of the transitions between bands has a local peak of 25 at 2.1 eV. For light polarised in the direction in which the crystal conducts best, the ε₂ of the transitions between bands is already over 1 at 0.3 eV, the lowest energy that is looked at, so no onset is given. A clear window, in which it stays under 1 just above the plasmon, is looked for only where the plasmon lies under 5 eV.", "At 633 nm, by axis, ε is −26 + 25i along b, −24 + 22i at 33° from c and 3.2 + 19i at 37° from a. Depending on the polarisation, the reflectance runs from 51 to 78%, a contrast of 28 points by the unrounded values.", "Between 0.5 and 5 eV, a small sphere of it in water absorbs with its most prominent peak at 1.88 eV, where its cross-section for each volume is 7.3 μm² per μm³ and ε is −1.5 + 16i for the polarisation that absorbs most. By 5 eV that cross-section has risen further, to 89. The sphere's plasmon needs ε₁ near −3.5 and a small ε₂.", "From 1.91 eV to 2.13 eV, ε₁ is negative for one polarisation and positive for another. But to count as hyperbolic it has to be larger in size than ε₂ in both, and no such range is 0.05 eV wide. Within that stretch it comes nearest at 2.00 eV, where ε is −24 + 22i at 33° from c and 5.0 + 23i at 37° from a."]}, "run_times": {"this_property": ["r²SCAN single point with independent-particle optics (12 atoms, 240 k-points, 120-point k-mesh for the optics, 147 bands, k·p interpolation between the k-points): 62 s on 16 vCPUs (AMD EPYC)."]}}